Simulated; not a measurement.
{"formula": "DyH2Br", "space_group": "R-3m", "property": "relaxed structure and formation energy", "method": {"name": "r²SCAN+rVV10", "program": "our DFT code", "known_error": "On layered crystals in our tests, it missed measured formation enthalpies by 0.08 eV per atom and volumes by 1.9% on average. Its competing phases and elements may have used any of our builds. Put on one zero, their energies agreed within 0.13 meV per atom in nine of ten, but about one magnetic run in fifty ended in another state."}, "notes": ["A learned potential took the relaxation's first steps, and DFT finished it. No distortion of lower symmetry was looked for, except any that an order of spins or orbitals brings, so the crystal may be unstable against one.", "The hull is built from a list of measured and predicted phases of these elements, in the same method. Most of those were relaxed by a learned potential and then loosely by DFT, which in a few left the potential's cell as it was.", "The formation energy leaves out zero-point energy, which matters with so much hydrogen.", "A label such as H1 counts that element's sites, in the structure's order.", "Our list of phases has no other structure of this formula, so none was compared.", "Dy is calculated as trivalent, with its 4f electrons held in the core, so their moment and levels are left out. Its PAW file is pslibrary's, regenerated with an added f projector that was set by agreement with VASP.", "Holding 4f in the core leaves false steps in formation energy from one lanthanide to the next. The energy above the hull mostly cancels these steps. A frozen 4f shell overstates the lanthanides' contraction. In our r²SCAN tests against measured cells, insulators' volumes were typically 2% too large with Pr or Nd and 1 to 2% too small with Dy to Tm, against 0.5% too large with Y, La or Lu.", "The gap in r²SCAN+rVV10 is typically 20 to 30% too narrow, by our tests."], "values": {"formation_energy_eV_per_atom": -1.279, "energy_above_hull_meV_per_atom": 0, "band_gap_eV": 1.99, "gap_is_direct": false, "least_direct_gap_eV": 2.29, "density_g_per_cm3": 6.58, "volume_Å3_per_atom": 15.43, "magnetic_order_without_4f_moments": "none", "dimensions_of_bonding": 2, "is_polar": false, "nearest_neighbours_Å": {"Dy–H": 2.16, "Dy–Br": 2.89}, "neighbours": {"Dy": "7 H (3 at 2.16, 1 at 2.21 and 3 at 2.36 Å) and 3 Br at 2.89 Å", "H1": "4 Dy (1 at 2.21 and 3 at 2.36 Å)", "H2": "3 Dy at 2.16 Å", "Br": "3 Dy at 2.89 Å"}, "shortest_distances_of_other_pairs_Å": {"Dy–Dy": 3.73}, "lowest_mixture_of_other_formulas": [{"formula": "DyH3", "space_group": "P-3c1", "share_of_atoms": 0.5, "formation_energy_eV_per_atom": -0.751, "structure_is_from": "the Materials Project"}, {"formula": "DyHBr2", "space_group": "P6_3/mmc", "share_of_atoms": 0.5, "formation_energy_eV_per_atom": -1.771, "structure_is_by_analogy": true}], "energy_above_that_mixture_meV_per_atom": -18}, "structure": {"cell": {"a": 3.729, "c": 30.749}, "sites": [["Dy", "6c", 0, 0, 0.1149], ["H", "6c", 0, 0, 0.1866], ["H", "6c", 0, 0, 0.4546], ["Br", "6c", 0, 0, 0.2813]], "relaxed_in": "r²SCAN+rVV10", "before_relaxation": {"source": "a calculated one, made by putting other elements into a structure from the Materials Project or the Crystallography Open Database and relaxing it with the learned potential PET-OMat", "space_group": "R-3m", "cell": {"a": 3.76, "c": 33.409}, "sites": [["Dy", "6c", 0, 0, 0.1188], ["H", "6c", 0, 0, 0.1853], ["H", "6c", 0, 0, 0.4583], ["Br", "6c", 0, 0, 0.2727]]}}, "notes_on_the_results": {"notes": ["Through its 7 H and 3 Br, Dy shares faces with 6 Dy, and edges with 3 Dy.", "The strongest bonds, judged by their lengths, form layers, and the shortest contact between those is Br–Br at 3.86 Å.", "The formation energy is relative to hcp Dy (taken without spin, though weak 5d moments would lower that metal by about 20 meV per atom in r²SCAN with 4f frozen), H₂ molecules and solid Br₂.", "The relaxed crystal is itself among the listed phases, one built by analogy with a form of TbH₂Br.", "No moments survive from a start with parallel spins.", "The band gap is indirect, from Γ to a point near k = (0.1, 0.1, 0). The least direct gap lies at Γ. Here k is in the reciprocal axes of the conventional cell."]}, "run_times": {"relaxation_and_ground_state": ["The learned potential PET-OMat, first guess at the structure, which DFT may not use (8 atoms): 9 s on 4 vCPUs (Intel Xeon).", "Our DFT code, r²SCAN+rVV10 single point (8 atoms, 100 k-points, spin-polarised): 10 s on 4 vCPUs (Intel Xeon).", "Our DFT code, r²SCAN+rVV10 relaxation, 2 runs (8 atoms, 100 k-points): 8 s (2 steps) and 16 s (7 steps) on 4 vCPUs (Intel Xeon).", "Our DFT code, r²SCAN+rVV10 relaxation (8 atoms, 432 k-points, 2 steps): 11 s on 16 vCPUs (Intel Xeon).", "Our DFT code, r²SCAN+rVV10 single point with band energies, 3 runs (8 atoms, 100 k-points): from 8 s (bands at 8 k-points) to 10 s (bands at 60 k-points) on 4 vCPUs (Intel Xeon), summing to 27 s.", "Together these used 7.6 vCPU-minutes."]}}